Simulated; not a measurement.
{"series": "Ions by the loss of Br from SnBr2X, in the gas", "what_changes": "the ligand X", "about": "These values are gathered from the members' own records, and the series may have further members that aren't given here. A pair of members is compared in the methods that have both. The methods disagree on it if two put it in opposite orders, each by more than any stated margin, and it's otherwise too close to tell if one is within that margin. Signs are counted likewise. A percentage is null where the mean size is within the margin. Agreement between methods doesn't show that they're right.", "quantities": [{"quantity": "the threshold at 0 K of dissociative attachment, with the electron on what is lost, in eV", "methods_and_checks": ["A threshold is the least energy that an electron has to bring for the parts at rest, with no barrier or resonance calculated, and a negative one means that the step gives out energy. Single points in PySCF, in a triple-zeta basis with diffuse functions (quadruple zeta for CCSD(T)), on ωB97X-D3(BJ) structures, with a shared spin–orbit shift and, unless the value is vertical, zero-point energy. A member may never have been made. Each ion has the lowest form that any start reached. Other isomers weren't searched for, and may lie lower. Thresholds of attachment aren't checked against measurements."], "members": [{"member": "e⁻ + SnHBr2 → SnHBr + Br⁻ (X = H)", "ωB97M-V": -1.36, "PBE0-D3(BJ)": -1.22, "r²SCAN-D4": -1.17, "B2GP-PLYP-D3(BJ)": -1.33, "CCSD(T)": -1.4}, {"member": "e⁻ + SnMeBr2 → SnMeBr + Br⁻ (X = Me)", "ωB97M-V": -1.3, "PBE0-D3(BJ)": -1.15, "r²SCAN-D4": -1.1, "B2GP-PLYP-D3(BJ)": -1.26, "CCSD(T)": -1.33}, {"member": "e⁻ + SnFBr2 → SnFBr + Br⁻ (X = F)", "ωB97M-V": -2.02, "PBE0-D3(BJ)": -1.87, "r²SCAN-D4": -1.82, "B2GP-PLYP-D3(BJ)": -2.0, "CCSD(T)": -2.05}, {"member": "e⁻ + SnClBr2 → SnClBr + Br⁻ (X = Cl)", "ωB97M-V": -1.91, "PBE0-D3(BJ)": -1.77, "r²SCAN-D4": -1.74, "B2GP-PLYP-D3(BJ)": -1.9, "CCSD(T)": -1.95}, {"member": "e⁻ + SnBr3 → SnBr2 + Br⁻ (X = Br)", "ωB97M-V": -1.85, "PBE0-D3(BJ)": -1.72, "r²SCAN-D4": -1.69, "B2GP-PLYP-D3(BJ)": -1.85, "CCSD(T)": -1.9}, {"member": "e⁻ + SnBr2I → SnBrI + Br⁻ (X = I)", "ωB97M-V": -1.76, "PBE0-D3(BJ)": -1.64, "r²SCAN-D4": -1.61, "B2GP-PLYP-D3(BJ)": -1.76, "CCSD(T)": -1.8}], "agreement": {"margin": 0.05, "all methods": {"on_each_member's_sign": {"agree": 6, "disagree": 0}, "on_each_pair's_order": {"agree": 14, "disagree": 0, "too_close_to_tell": 1}}, "PBE0-D3(BJ) against ωB97M-V": {"on_each_member's_sign": {"agree": 6, "disagree": 0}, "on_each_pair's_order": {"agree": 14, "disagree": 0, "too_close_to_tell": 1}, "mean_difference": 0.138, "mean_absolute_difference_as_percent_of_the_mean_size": 8.1, "mean_absolute_difference_in_changes_between_members_as_percent_of_their_mean_size": 3.9}, "r²SCAN-D4 against ωB97M-V": {"on_each_member's_sign": {"agree": 6, "disagree": 0}, "on_each_pair's_order": {"agree": 14, "disagree": 0, "too_close_to_tell": 1}, "mean_difference": 0.178, "mean_absolute_difference_as_percent_of_the_mean_size": 10.5, "mean_absolute_difference_in_changes_between_members_as_percent_of_their_mean_size": 7.3}, "B2GP-PLYP-D3(BJ) against ωB97M-V": {"on_each_member's_sign": {"agree": 6, "disagree": 0}, "on_each_pair's_order": {"agree": 14, "disagree": 0, "too_close_to_tell": 1}, "mean_difference": 0.0167, "mean_absolute_difference_as_percent_of_the_mean_size": 1.0, "mean_absolute_difference_in_changes_between_members_as_percent_of_their_mean_size": 5.6}, "CCSD(T) against ωB97M-V": {"on_each_member's_sign": {"agree": 6, "disagree": 0}, "on_each_pair's_order": {"agree": 14, "disagree": 0, "too_close_to_tell": 1}, "mean_difference": -0.0383, "mean_absolute_difference_as_percent_of_the_mean_size": 2.3, "mean_absolute_difference_in_changes_between_members_as_percent_of_their_mean_size": 2.4}}}, {"quantity": "the threshold at 0 K of dissociative ionisation, in eV", "methods_and_checks": ["A threshold is the least energy that an electron has to bring for the parts at rest, with no barrier or resonance calculated, and a negative one means that the step gives out energy. Single points in PySCF, in a triple-zeta basis with diffuse functions (quadruple zeta for CCSD(T)), on ωB97X-D3(BJ) structures, with a shared spin–orbit shift and, unless the value is vertical, zero-point energy. A member may never have been made. Each ion has the lowest form that any start reached. Other isomers weren't searched for, and may lie lower. The check that follows covers only the members that are marked as within it. On 16 measured thresholds of dissociative ionisation (of halomethanes, three hydrides and three carbonyls), ωB97M-V is off by a mean of 0.25 eV (2.1%), which passes the limit of 3% that was set beforehand, as do its trends."], "members": [{"member": "e⁻ + SnHBr2 → SnHBr⁺ + Br + 2 e⁻ (X = H)", "ωB97M-V": 10.8, "PBE0-D3(BJ)": 10.89, "r²SCAN-D4": 10.96, "B2GP-PLYP-D3(BJ)": 10.82, "CCSD(T)": 10.85}, {"member": "e⁻ + SnMeBr2 → SnMeBr⁺ + Br + 2 e⁻ (X = Me)", "ωB97M-V": 10.37, "PBE0-D3(BJ)": 10.43, "r²SCAN-D4": 10.49, "B2GP-PLYP-D3(BJ)": 10.38, "CCSD(T)": 10.42}, {"member": "e⁻ + SnFBr2 → SnFBr⁺ + Br + 2 e⁻ (X = F)", "ωB97M-V": 11.31, "PBE0-D3(BJ)": 11.4, "r²SCAN-D4": 11.49, "B2GP-PLYP-D3(BJ)": 11.36, "CCSD(T)": 11.37}, {"member": "e⁻ + SnClBr2 → SnClBr⁺ + Br + 2 e⁻ (X = Cl)", "ωB97M-V": 11.02, "PBE0-D3(BJ)": 11.09, "r²SCAN-D4": 11.17, "B2GP-PLYP-D3(BJ)": 11.05, "CCSD(T)": 11.06}, {"member": "e⁻ + SnBr3 → SnBr2⁺ + Br + 2 e⁻ (X = Br)", "ωB97M-V": 10.86, "PBE0-D3(BJ)": 10.92, "r²SCAN-D4": 11.0, "B2GP-PLYP-D3(BJ)": 10.87, "CCSD(T)": 10.89}, {"member": "e⁻ + SnBr2I → SnBrI⁺ + Br + 2 e⁻ (X = I)", "ωB97M-V": 10.51, "PBE0-D3(BJ)": 10.57, "r²SCAN-D4": 10.68, "B2GP-PLYP-D3(BJ)": 10.47, "CCSD(T)": 10.54}], "agreement": {"margin": 0.05, "all methods": {"on_each_member's_sign": {"agree": 6, "disagree": 0}, "on_each_pair's_order": {"agree": 14, "disagree": 0, "too_close_to_tell": 1}}, "PBE0-D3(BJ) against ωB97M-V": {"on_each_member's_sign": {"agree": 6, "disagree": 0}, "on_each_pair's_order": {"agree": 14, "disagree": 0, "too_close_to_tell": 1}, "mean_difference": 0.0717, "mean_absolute_difference_as_percent_of_the_mean_size": 0.7, "mean_absolute_difference_in_changes_between_members_as_percent_of_their_mean_size": 4.0}, "r²SCAN-D4 against ωB97M-V": {"on_each_member's_sign": {"agree": 6, "disagree": 0}, "on_each_pair's_order": {"agree": 14, "disagree": 0, "too_close_to_tell": 1}, "mean_difference": 0.153, "mean_absolute_difference_as_percent_of_the_mean_size": 1.4, "mean_absolute_difference_in_changes_between_members_as_percent_of_their_mean_size": 6.4}, "B2GP-PLYP-D3(BJ) against ωB97M-V": {"on_each_member's_sign": {"agree": 6, "disagree": 0}, "on_each_pair's_order": {"agree": 14, "disagree": 0, "too_close_to_tell": 1}, "mean_difference": 0.0133, "mean_absolute_difference_as_percent_of_the_mean_size": 0.2, "mean_absolute_difference_in_changes_between_members_as_percent_of_their_mean_size": 8.3}, "CCSD(T) against ωB97M-V": {"on_each_member's_sign": {"agree": 6, "disagree": 0}, "on_each_pair's_order": {"agree": 14, "disagree": 0, "too_close_to_tell": 1}, "mean_difference": 0.0433, "mean_absolute_difference_as_percent_of_the_mean_size": 0.4, "mean_absolute_difference_in_changes_between_members_as_percent_of_their_mean_size": 3.5}}}, {"quantity": "the threshold at 0 K of dissociative attachment, with the electron on what remains, in eV", "methods_and_checks": ["A threshold is the least energy that an electron has to bring for the parts at rest, with no barrier or resonance calculated, and a negative one means that the step gives out energy. Single points in PySCF, in a triple-zeta basis with diffuse functions (quadruple zeta for CCSD(T)), on ωB97X-D3(BJ) structures, with a shared spin–orbit shift and, unless the value is vertical, zero-point energy. A member may never have been made. Each ion has the lowest form that any start reached. Other isomers weren't searched for, and may lie lower. Thresholds of attachment aren't checked against measurements."], "members": [{"member": "e⁻ + SnHBr2 → SnHBr⁻ + Br (X = H)", "ωB97M-V": 0.39, "PBE0-D3(BJ)": 0.53, "r²SCAN-D4": 0.57, "B2GP-PLYP-D3(BJ)": 0.47, "CCSD(T)": 0.37}, {"member": "e⁻ + SnMeBr2 → SnMeBr⁻ + Br (X = Me)", "ωB97M-V": 0.67, "PBE0-D3(BJ)": 0.82, "r²SCAN-D4": 0.87, "B2GP-PLYP-D3(BJ)": 0.74, "CCSD(T)": 0.65}, {"member": "e⁻ + SnFBr2 → SnFBr⁻ + Br (X = F)", "ωB97M-V": -0.22, "PBE0-D3(BJ)": -0.06, "r²SCAN-D4": 0.01, "B2GP-PLYP-D3(BJ)": -0.16, "CCSD(T)": -0.21}, {"member": "e⁻ + SnClBr2 → SnClBr⁻ + Br (X = Cl)", "ωB97M-V": -0.34, "PBE0-D3(BJ)": -0.18, "r²SCAN-D4": -0.12, "B2GP-PLYP-D3(BJ)": -0.29, "CCSD(T)": -0.34}, {"member": "e⁻ + SnBr3 → SnBr2⁻ + Br (X = Br)", "ωB97M-V": -0.36, "PBE0-D3(BJ)": -0.19, "r²SCAN-D4": -0.13, "B2GP-PLYP-D3(BJ)": -0.29, "CCSD(T)": -0.36}, {"member": "e⁻ + SnBr2I → SnBrI⁻ + Br (X = I)", "ωB97M-V": -0.37, "PBE0-D3(BJ)": -0.2, "r²SCAN-D4": -0.14, "B2GP-PLYP-D3(BJ)": -0.29, "CCSD(T)": -0.36}], "agreement": {"margin": 0.05, "all methods": {"on_each_member's_sign": {"agree": 5, "disagree": 0, "too_close_to_tell": 1}, "on_each_pair's_order": {"agree": 12, "disagree": 0, "too_close_to_tell": 3}}, "PBE0-D3(BJ) against ωB97M-V": {"on_each_member's_sign": {"agree": 6, "disagree": 0}, "on_each_pair's_order": {"agree": 12, "disagree": 0, "too_close_to_tell": 3}, "mean_difference": 0.158, "mean_absolute_difference_as_percent_of_the_mean_size": 40.4, "mean_absolute_difference_in_changes_between_members_as_percent_of_their_mean_size": 2.8}, "r²SCAN-D4 against ωB97M-V": {"on_each_member's_sign": {"agree": 5, "disagree": 0, "too_close_to_tell": 1}, "on_each_pair's_order": {"agree": 12, "disagree": 0, "too_close_to_tell": 3}, "mean_difference": 0.215, "mean_absolute_difference_as_percent_of_the_mean_size": 54.9, "mean_absolute_difference_in_changes_between_members_as_percent_of_their_mean_size": 4.6}, "B2GP-PLYP-D3(BJ) against ωB97M-V": {"on_each_member's_sign": {"agree": 6, "disagree": 0}, "on_each_pair's_order": {"agree": 12, "disagree": 0, "too_close_to_tell": 3}, "mean_difference": 0.0683, "mean_absolute_difference_as_percent_of_the_mean_size": 17.4, "mean_absolute_difference_in_changes_between_members_as_percent_of_their_mean_size": 2.8}, "CCSD(T) against ωB97M-V": {"on_each_member's_sign": {"agree": 6, "disagree": 0}, "on_each_pair's_order": {"agree": 12, "disagree": 0, "too_close_to_tell": 3}, "mean_difference": -0.00333, "mean_absolute_difference_as_percent_of_the_mean_size": 2.6, "mean_absolute_difference_in_changes_between_members_as_percent_of_their_mean_size": 3.2}}}]}